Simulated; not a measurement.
{"formula": "Nb3Sn", "space_group": "Pm-3n", "property": "the elastic constants, and the bulk, shear and Young's moduli, in a hybrid", "method": {"name": "small strains in a hybrid, starting from the crystal as relaxed in r²SCANh", "program": "dft", "run_in": "r²SCANh", "in_general": "The crystal is strained slightly along each independent direction, in the hybrid that relaxed it and its own magnetic order. Each cell's atoms are relaxed on a coarse k-mesh, and r²SCAN's change of stress on a fine one corrects for that, except in a magnetic or correlated insulator, or where a strain nearly closes r²SCAN's gap. The moduli are Hill's means at 0 K. The DFT code relaxes the crystal and each strained cell's atoms, and gives the stresses. Our own scripts combine them and fit the constants."}, "caution": "Some of these results are doubtful; see the notes after them.", "values": {"bulk_modulus_in_GPa": null, "shear_modulus_in_GPa": null, "Young's_modulus_in_GPa": null}, "structure": {"cell": {"a": 5.293}, "sites": [["Nb", "6c", 0.25, 0, 0.5], ["Sn", "2a", 0, 0, 0]], "relaxed_in": "r²SCANh", "starting_structure": "a measured one from the Crystallography Open Database"}, "notes_on_the_results": {"notes": ["There are no reliable elastic constants in r²SCANh. A strained cell lies 1.7 meV per atom higher than it would if its stress were linear in the strain, so the stresses give no reliable elastic constants. That can happen where a strain lets an open shell's orbitals or spins settle into another state, or where the crystal is near an instability.", "A linear fit to the stresses all the same gives, in GPa, C₁₁ = 204, C₁₂ = 162, C₄₄ = 37.6 (atoms relaxed under strains of about 2%). Hill's mean of those gives a bulk modulus of 176 GPa and a shear modulus of 29.8 GPa. These numbers may be far off, and don't count as results."]}, "run_times": {"this_calculation": ["r²SCAN relaxation in a fixed cell for the elastic constants, 5 runs (8 atoms, 13×13×13 k-mesh, spin-polarised): from 22 s (1 step) to 9.6 min (6 steps) on 16 vCPUs, summing to 31 min.", "r²SCANh relaxation in a fixed cell for the elastic constants, 5 runs (8 atoms, 54 k-points, spin-polarised): from 2.2 min (1 step) to 6.3 min (5 steps) on 16 vCPUs, summing to 24 min.", "r²SCAN single point for the elastic constants, 6 runs (8 atoms): from 5 s (54 k-points) to 10 s (54 k-points, spin-polarised) on 4 vCPUs (Intel Xeon), summing to 41 s.", "r²SCAN single point for the elastic constants, 3 runs (8 atoms, 13×13×13 k-mesh): from 20 s to 25 s (spin-polarised) on 16 vCPUs (Intel Xeon), summing to 66 s.", "r²SCANh single point for the elastic constants, 2 runs (8 atoms, 5×5×5 k-mesh): 63 to 68 s each on 16 vCPUs (Intel Xeon).", "Together these used 15 vCPU-hours."]}}